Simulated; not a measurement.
{"formula": "PbF2", "space_group": "Fm-3m", "property": "the optical frequencies, with the atoms that move in each", "method": {"name": "lattice dynamics at Γ, starting from the crystal as relaxed in LAK", "program": "VASP 6.6.1", "run_in": "LAK", "as_run": ["VASP calculated the vibrations at Γ from displacements in LAK, for the relaxed crystal."], "in_general": "The harmonic frequencies at the zone centre of the primitive cell are calculated in the ground state's own method and magnetic order, for a metal or an insulator. They leave out the longitudinal shift, anharmonicity and the rest of the zone, so they can't show that a crystal is stable. Against 15 or more crystals' measurements, r²SCAN's and HSE06's highest frequency was typically 2 or 3% off, more if soft. Our DFT code gives the force constants, or VASP the forces on displaced atoms, from which our own scripts take them. The scripts impose the crystal's symmetry and the acoustic sum rule, and find the modes."}, "notes": ["VASP calculated the vibrations at Γ from displacements in LAK, for the relaxed crystal."], "structure": {"cell": {"a": 5.983}, "sites": [["Pb", "4a", 0, 0, 0], ["F", "8c", 0.25, 0.25, 0.25]], "relaxed_in": "LAK", "starting_structure": "a measured one from the Crystallography Open Database"}, "values": {"lowest_optical_vibration_at_Γ_in_cm⁻¹": 113, "highest_vibration_at_Γ_without_the_longitudinal_shift_in_cm⁻¹": 247}, "notes_on_the_results": {"notes": ["Optical vibrations at Γ in cm⁻¹, each with the element that has the largest share of its kinetic energy: 113 (×3, 85% F), 247 (×3, 100% F). In a polar crystal these are the transverse frequencies.", "Each element's frequency in cm⁻¹, if one of its atoms moved in every primitive cell, all in step, with the other atoms held, as a root mean square over sites and directions: Pb 44 and F 189. The root mean square of all the frequencies at Γ, with the three acoustic ones as zero, is 156 cm⁻¹."]}, "run_times": {"this_calculation": ["VASP, LAK forces in one displaced cell for Γ phonons, 2 runs (3 atoms, 6×6×6 k-mesh): 26 to 34 s each on 16 vCPUs."]}}